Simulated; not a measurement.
{"material": "amorphous La₀.₅Ta₀.₅O₁.₂₂N₀.₅₂ on 4H-SiC", "family": "amorphous insulators on GaN and silicon carbide", "design": {"channel": "4H-SiC", "host": "Ta", "guest": "La", "share": 0.5, "nitrogen": 0.3}, "what": "one periodic stack of amorphous La₀.₅Ta₀.₅O₁.₂₂N₀.₅₂ and 4H-SiC(0001), with two interfaces", "formula": "La16Ta16C120H24N20O46Si120", "method": "Quenched from the melt with the learned potential PET-MAD, and partly relaxed in r²SCAN with the channel's inner planes held. The barriers use this stack's line-up, HSE06 edges for the channel, and dielectric-dependent PBE0 edges for the vibrating glass. The channel is two mirrored halves, whose backs are capped with hydrogen and face each other across a gap.", "check_against_measurements": {"summary": "Barriers for holes were compared with 18 photoemission values from three groups, mostly of simple oxides on GaN. A change of insulator within one group's values was 0.63 eV off, against 1.03 eV for predicting no change, but among the metal oxides alone it was hardly better than predicting no change. Barriers for electrons failed the same check (1.6 eV off, no better than no change), and oxynitrides, the interface's own dipole and the other properties are unchecked.", "properties": {"barrier for holes": {"bar": "missed, with an error in a change of 0.63 eV, where 0.5 was allowed and predicting no change gives 1.03", "least_change_taken_as_resolved": "0.65 eV"}}, "failed": {"barrier for electrons": "an error in a change of 1.63 eV, against a bar of 0.50 and 1.60 for predicting no change"}}, "known_limit": "Against 12 measured cases on GaN and SiC, ten of this method's conduction edges were within about 0.8 eV, as often high as low. MgO's was about 3 eV too low, and that of an oxide of Al and Ti 1.5 eV too high. So a change in the barrier for electrons between insulators was no better than predicting none.", "caveats": ["By our own rule, a cell is partly crystallised if its cations' strongest Bragg peak is over half a perfect crystal's. Glassy ones have 0.15 to 0.4 of it, and some lie between.", "The hybrid's gaps of these glasses can miss those of real films by about 2 eV either way. Silica's is 9.9 eV against a measured 8.9 (Afanas'ev and Stesmans, 2000), and MgO's barriers on GaN are 2.3 eV for holes and 0.1 for electrons, against a measured 1.2 and 2.8 (Supardan and colleagues, 2019)."], "quench_ps": 13.8, "partly_crystallised": false, "strongest_bragg_peak_of_the_cations": 0.409, "barriers_ev": {"electrons": -0.105, "holes": 1.215}, "r2scan_gap_at_one_k_point_ev": 1.437, "largest_force_left_ev_angstrom": 0.15, "structure_from_learned_potential": {"lattice_angstrom": [[9.228, 5.328, 0.0], [-9.228, 5.328, 0.0], [0.0, 0.0, 45.085]], "sites_fractional": [["Si", 0.0013, 0.5071, 0.6071], ["Si", 0.1703, 0.8339, 0.6089], ["Si", 0.9926, 0.9982, 0.6101], ["Si", 0.1736, 0.3433, 0.6085], ["Si", 0.3371, 0.6667, 0.6082], ["Si", 0.3309, 0.1629, 0.6102], ["Si", 0.4997, 0.4961, 0.6071], ["Si", 0.6594, 0.8249, 0.6073], ["Si", 0.505, 0.0017, 0.6084], ["Si", 0.6667, 0.3334, 0.6087], ["Si", 0.8307, 0.6641, 0.6084], ["Si", 0.8363, 0.1715, 0.6076], ["C", 0.1703, 0.6686, 0.5936], ["C", 0.3353, 0.0003, 0.5942], ["C", 0.1642, 0.1671, 0.5962], ["C", 0.3379, 0.5017, 0.5926], ["C", 0.4998, 0.8338, 0.5933], ["C", 0.4978, 0.3293, 0.5941], ["C", 0.6662, 0.6635, 0.5933], ["C", 0.8285, 0.9982, 0.5944], ["C", 0.6698, 0.1699, 0.5936], ["C", 0.8313, 0.5001, 0.5936], ["C", 0.9991, 0.8331, 0.5952], ["C", 0.0035, 0.3378, 0.594], ["Si", 0.168, 0.6673, 0.5522], ["Si", 0.3336, 0.0002, 0.5527], ["Si", 0.1663, 0.1666, 0.5533], ["Si", 0.334, 0.5005, 0.5517], ["Si", 0.4993, 0.8332, 0.552], ["Si", 0.4992, 0.332, 0.5524], ["Si", 0.6667, 0.666, 0.5519], ["Si", 0.8324, 0.9996, 0.5525], ["Si", 0.6671, 0.1674, 0.5522], ["Si", 0.8325, 0.4999, 0.5521], ["Si", 0.9998, 0.8333, 0.5529], ["Si", 0.0007, 0.3341, 0.5523], ["C", 0.1667, 0.5, 0.5381], ["C", 0.3333, 0.8333, 0.5381], ["C", 0.1667, 1.0, 0.5381], ["C", 0.3333, 0.3333, 0.5381], ["C", 0.5, 0.6667, 0.5381], ["C", 0.5, 0.1667, 0.5381], ["C", 0.6667, 0.5, 0.5381], ["C", 0.8333, 0.8333, 0.5381], ["C", 0.6667, 1.0, 0.5381], ["C", 0.8333, 0.3333, 0.5381], ["C", 0.0, 0.6667, 0.5381], ["C", 0.0, 0.1667, 0.5381], ["Si", 0.1667, 0.5, 0.4961], ["Si", 0.3333, 0.8333, 0.4961], ["Si", 0.1667, 1.0, 0.4961], ["Si", 0.3333, 0.3333, 0.4961], ["Si", 0.5, 0.6667, 0.4961], ["Si", 0.5, 0.1667, 0.4961], ["Si", 0.6667, 0.5, 0.4961], ["Si", 0.8333, 0.8333, 0.4961], ["Si", 0.6667, 1.0, 0.4961], ["Si", 0.8333, 0.3333, 0.4961], ["Si", 0.0, 0.6667, 0.4961], ["Si", 0.0, 0.1667, 0.4961], ["C", 0.1667, 0.6667, 0.4822], ["C", 0.3333, 0.0, 0.4822], ["C", 0.1667, 0.1667, 0.4822], ["C", 0.3333, 0.5, 0.4822], ["C", 0.5, 0.8333, 0.4822], ["C", 0.5, 0.3333, 0.4822], ["C", 0.6667, 0.6667, 0.4822], ["C", 0.8333, 0.0, 0.4822], ["C", 0.6667, 0.1667, 0.4822], ["C", 0.8333, 0.5, 0.4822], ["C", 0.0, 0.8333, 0.4822], ["C", 0.0, 0.3333, 0.4822], ["Si", 0.1667, 0.6667, 0.4403], ["Si", 0.3333, 0.0, 0.4403], ["Si", 0.1667, 0.1667, 0.4403], ["Si", 0.3333, 0.5, 0.4403], ["Si", 0.5, 0.8333, 0.4403], ["Si", 0.5, 0.3333, 0.4403], ["Si", 0.6667, 0.6667, 0.4403], ["Si", 0.8333, 0.0, 0.4403], ["Si", 0.6667, 0.1667, 0.4403], ["Si", 0.8333, 0.5, 0.4403], ["Si", 0.0, 0.8333, 0.4403], ["Si", 0.0, 0.3333, 0.4403], ["C", 1.0, 0.5, 0.4265], ["C", 0.1667, 0.8333, 0.4265], ["C", 0.0, 0.0, 0.4265], ["C", 0.1667, 0.3333, 0.4265], ["C", 0.3333, 0.6667, 0.4265], ["C", 0.3333, 0.1667, 0.4265], ["C", 0.5, 0.5, 0.4265], ["C", 0.6667, 0.8333, 0.4265], ["C", 0.5, 1.0, 0.4265], ["C", 0.6667, 0.3333, 0.4265], ["C", 0.8333, 0.6667, 0.4265], ["C", 0.8333, 0.1667, 0.4265], ["Si", 1.0, 0.5, 0.3844], ["Si", 0.1667, 0.8333, 0.3844], ["Si", 0.0, 0.0, 0.3844], ["Si", 0.1667, 0.3333, 0.3844], ["Si", 0.3333, 0.6667, 0.3844], ["Si", 0.3333, 0.1667, 0.3844], ["Si", 0.5, 0.5, 0.3844], ["Si", 0.6667, 0.8333, 0.3844], ["Si", 0.5, 1.0, 0.3844], ["Si", 0.6667, 0.3333, 0.3844], ["Si", 0.8333, 0.6667, 0.3844], ["Si", 0.8333, 0.1667, 0.3844], ["C", 0.1667, 0.6667, 0.3705], ["C", 0.3333, 0.0, 0.3705], ["C", 0.1667, 0.1667, 0.3705], ["C", 0.3333, 0.5, 0.3705], ["C", 0.5, 0.8333, 0.3705], ["C", 0.5, 0.3333, 0.3705], ["C", 0.6667, 0.6667, 0.3705], ["C", 0.8333, 0.0, 0.3705], ["C", 0.6667, 0.1667, 0.3705], ["C", 0.8333, 0.5, 0.3705], ["C", 0.0, 0.8333, 0.3705], ["C", 0.0, 0.3333, 0.3705], ["H", 0.1667, 0.6667, 0.3467], ["H", 0.3333, 0.0, 0.3467], ["H", 0.1667, 0.1667, 0.3467], ["H", 0.3333, 0.5, 0.3467], ["H", 0.5, 0.8333, 0.3467], ["H", 0.5, 0.3333, 0.3467], ["H", 0.6667, 0.6667, 0.3467], ["H", 0.8333, 0.0, 0.3467], ["H", 0.6667, 0.1667, 0.3467], ["H", 0.8333, 0.5, 0.3467], ["H", 0.0, 0.8333, 0.3467], ["H", 0.0, 0.3333, 0.3467], ["Si", 0.0004, 0.4986, 0.0005], ["Si", 0.1691, 0.8289, 0.994], ["Si", 0.0039, 0.005, 0.9978], ["Si", 0.1667, 0.3396, 0.9997], ["Si", 0.3382, 0.6678, 0.9982], ["Si", 0.3352, 0.1663, 0.9984], ["Si", 0.4978, 0.498, 0.9983], ["Si", 0.6725, 0.8406, 0.9999], ["Si", 0.4976, 0.9971, 0.0069], ["Si", 0.6614, 0.3311, 0.9998], ["Si", 0.8342, 0.6731, 0.0011], ["Si", 0.8327, 0.1668, 0.0009], ["C", 0.1696, 0.6665, 0.0126], ["C", 0.3294, 0.9974, 0.0134], ["C", 0.1698, 0.1706, 0.0127], ["C", 0.3354, 0.5025, 0.0139], ["C", 0.5021, 0.8322, 0.0145], ["C", 0.4984, 0.3328, 0.0138], ["C", 0.6651, 0.6686, 0.0133], ["C", 0.8373, 0.003, 0.0145], ["C", 0.6659, 0.1673, 0.0148], ["C", 0.8313, 0.501, 0.0135], ["C", 0.005, 0.8369, 0.0122], ["C", 0.9981, 0.3326, 0.0147], ["Si", 0.1673, 0.667, 0.0548], ["Si", 0.3315, 0.999, 0.0558], ["Si", 0.1673, 0.1675, 0.055], ["Si", 0.3336, 0.5004, 0.0554], ["Si", 0.5, 0.8324, 0.0565], ["Si", 0.4993, 0.3335, 0.0555], ["Si", 0.6662, 0.6669, 0.0555], ["Si", 0.8347, 0.0004, 0.0558], ["Si", 0.6667, 0.1672, 0.0567], ["Si", 0.8328, 0.5004, 0.0556], ["Si", 0.0017, 0.8343, 0.0547], ["Si", 0.0001, 0.3332, 0.0561], ["C", 0.1667, 0.5, 0.0697], ["C", 0.3333, 0.8333, 0.0697], ["C", 0.1667, 1.0, 0.0697], ["C", 0.3333, 0.3333, 0.0697], ["C", 0.5, 0.6667, 0.0697], ["C", 0.5, 0.1667, 0.0697], ["C", 0.6667, 0.5, 0.0697], ["C", 0.8333, 0.8333, 0.0697], ["C", 0.6667, 1.0, 0.0697], ["C", 0.8333, 0.3333, 0.0697], ["C", 0.0, 0.6667, 0.0697], ["C", 0.0, 0.1667, 0.0697], ["Si", 0.1667, 0.5, 0.1117], ["Si", 0.3333, 0.8333, 0.1117], ["Si", 0.1667, 1.0, 0.1117], ["Si", 0.3333, 0.3333, 0.1117], ["Si", 0.5, 0.6667, 0.1117], ["Si", 0.5, 0.1667, 0.1117], ["Si", 0.6667, 0.5, 0.1117], ["Si", 0.8333, 0.8333, 0.1117], ["Si", 0.6667, 1.0, 0.1117], ["Si", 0.8333, 0.3333, 0.1117], ["Si", 0.0, 0.6667, 0.1117], ["Si", 0.0, 0.1667, 0.1117], ["C", 0.1667, 0.6667, 0.1257], ["C", 0.3333, 0.0, 0.1257], ["C", 0.1667, 0.1667, 0.1257], ["C", 0.3333, 0.5, 0.1257], ["C", 0.5, 0.8333, 0.1257], ["C", 0.5, 0.3333, 0.1257], ["C", 0.6667, 0.6667, 0.1257], ["C", 0.8333, 0.0, 0.1257], ["C", 0.6667, 0.1667, 0.1257], ["C", 0.8333, 0.5, 0.1257], ["C", 0.0, 0.8333, 0.1257], ["C", 0.0, 0.3333, 0.1257], ["Si", 0.1667, 0.6667, 0.1676], ["Si", 0.3333, 0.0, 0.1676], ["Si", 0.1667, 0.1667, 0.1676], ["Si", 0.3333, 0.5, 0.1676], ["Si", 0.5, 0.8333, 0.1676], ["Si", 0.5, 0.3333, 0.1676], ["Si", 0.6667, 0.6667, 0.1676], ["Si", 0.8333, 0.0, 0.1676], ["Si", 0.6667, 0.1667, 0.1676], ["Si", 0.8333, 0.5, 0.1676], ["Si", 0.0, 0.8333, 0.1676], ["Si", 0.0, 0.3333, 0.1676], ["C", 1.0, 0.5, 0.1814], ["C", 0.1667, 0.8333, 0.1814], ["C", 0.0, 0.0, 0.1814], ["C", 0.1667, 0.3333, 0.1814], ["C", 0.3333, 0.6667, 0.1814], ["C", 0.3333, 0.1667, 0.1814], ["C", 0.5, 0.5, 0.1814], ["C", 0.6667, 0.8333, 0.1814], ["C", 0.5, 1.0, 0.1814], ["C", 0.6667, 0.3333, 0.1814], ["C", 0.8333, 0.6667, 0.1814], ["C", 0.8333, 0.1667, 0.1814], ["Si", 1.0, 0.5, 0.2234], ["Si", 0.1667, 0.8333, 0.2234], ["Si", 0.0, 0.0, 0.2234], ["Si", 0.1667, 0.3333, 0.2234], ["Si", 0.3333, 0.6667, 0.2234], ["Si", 0.3333, 0.1667, 0.2234], ["Si", 0.5, 0.5, 0.2234], ["Si", 0.6667, 0.8333, 0.2234], ["Si", 0.5, 1.0, 0.2234], ["Si", 0.6667, 0.3333, 0.2234], ["Si", 0.8333, 0.6667, 0.2234], ["Si", 0.8333, 0.1667, 0.2234], ["C", 0.1667, 0.6667, 0.2374], ["C", 0.3333, 0.0, 0.2374], ["C", 0.1667, 0.1667, 0.2374], ["C", 0.3333, 0.5, 0.2374], ["C", 0.5, 0.8333, 0.2374], ["C", 0.5, 0.3333, 0.2374], ["C", 0.6667, 0.6667, 0.2374], ["C", 0.8333, 0.0, 0.2374], ["C", 0.6667, 0.1667, 0.2374], ["C", 0.8333, 0.5, 0.2374], ["C", 0.0, 0.8333, 0.2374], ["C", 0.0, 0.3333, 0.2374], ["H", 0.1667, 0.6667, 0.2611], ["H", 0.3333, 0.0, 0.2611], ["H", 0.1667, 0.1667, 0.2611], ["H", 0.3333, 0.5, 0.2611], ["H", 0.5, 0.8333, 0.2611], ["H", 0.5, 0.3333, 0.2611], ["H", 0.6667, 0.6667, 0.2611], ["H", 0.8333, 0.0, 0.2611], ["H", 0.6667, 0.1667, 0.2611], ["H", 0.8333, 0.5, 0.2611], ["H", 0.0, 0.8333, 0.2611], ["H", 0.0, 0.3333, 0.2611], ["Ta", 0.6255, 0.9081, 0.7793], ["Ta", 0.6599, 0.4965, 0.6715], ["O", 0.8314, 0.7032, 0.8567], ["N", 0.7725, 0.0728, 0.7587], ["O", 0.6351, 0.7983, 0.643], ["Ta", 0.186, 0.6953, 0.8338], ["N", 0.5325, 0.505, 0.8156], ["N", 0.8876, 0.362, 0.7257], ["O", 0.4503, 0.391, 0.7591], ["O", 0.9878, 0.5649, 0.8155], ["La", 0.2561, 0.274, 0.9307], ["Ta", 0.0283, 0.2201, 0.8049], ["O", 0.5417, 0.0077, 0.8034], ["N", 0.555, 0.5865, 0.6984], ["O", 0.9997, 0.1882, 0.911], ["Ta", 0.4036, 0.5777, 0.6694], ["O", 0.4954, 0.1355, 0.893], ["La", 0.342, 0.5294, 0.7758], ["O", 0.9648, 0.9842, 0.6458], ["O", 0.8663, 0.7139, 0.7585], ["N", 0.2835, 0.9007, 0.8485], ["O", 0.554, 0.313, 0.6997], ["O", 0.5484, 0.756, 0.8769], ["La", 0.0101, 0.3822, 0.6749], ["N", 0.3266, 0.6733, 0.8148], ["Ta", 0.8264, 0.4979, 0.9487], ["O", 0.748, 0.386, 0.8505], ["N", 0.3748, 0.1188, 0.771], ["O", 0.198, 0.385, 0.6438], ["O", 0.0068, 0.0345, 0.8027], ["O", 0.4915, 0.4908, 0.9625], ["Ta", 0.7109, 0.6932, 0.728], ["N", 0.0012, 0.0189, 0.96], ["Ta", 0.3417, 0.0795, 0.8674], ["N", 0.6932, 0.3506, 0.7881], ["La", 0.5961, 0.1862, 0.742], ["O", 0.8191, 0.8673, 0.7102], ["O", 0.8071, 0.5981, 0.7042], ["O", 0.1954, 0.0706, 0.892], ["O", 0.3619, 0.6804, 0.9623], ["O", 0.1476, 0.7899, 0.7201], ["La", 0.0315, 0.8549, 0.6783], ["O", 0.8118, 0.1576, 0.9651], ["O", 0.1525, 0.0502, 0.7138], ["Ta", 0.8414, 0.362, 0.8161], ["N", 0.876, 0.2105, 0.8303], ["La", 0.3826, 0.5416, 0.8574], ["O", 0.6795, 0.8595, 0.9642], ["Ta", 0.7512, 0.529, 0.8763], ["O", 0.7003, 0.879, 0.8151], ["O", 0.474, 0.9057, 0.7508], ["N", 0.3997, 0.1816, 0.8295], ["N", 0.8801, 0.5569, 0.9083], ["La", 0.7378, 0.97, 0.8677], ["La", 0.5401, 0.0886, 0.9401], ["La", 0.5652, 0.6802, 0.9275], ["O", 0.1641, 0.3607, 0.9643], ["O", 0.2068, 0.3493, 0.8195], ["O", 0.2455, 0.6351, 0.7424], ["N", 0.1779, 0.8257, 0.9566], ["Ta", 0.4903, 0.147, 0.6666], ["La", 0.176, 0.5839, 0.9272], ["O", 0.1691, 0.832, 0.6445], ["N", 0.5026, 0.4962, 0.6454], ["O", 0.8505, 0.1828, 0.6438], ["O", 0.4145, 0.7542, 0.6887], ["La", 0.7351, 0.9808, 0.6741], ["O", 0.9999, 0.5265, 0.6423], ["La", 0.0337, 0.8624, 0.9243], ["La", 0.3133, 0.2791, 0.7127], ["N", 0.6582, 0.3376, 0.6472], ["O", 0.3462, 0.1601, 0.9625], ["Ta", 0.5015, 0.334, 0.7965], ["N", 0.9869, 0.4901, 0.9627], ["O", 0.9851, 0.364, 0.7818], ["O", 0.6852, 0.0313, 0.9137], ["N", 0.3364, 0.1512, 0.6482], ["La", 0.9967, 0.5807, 0.7526], ["La", 0.099, 0.9726, 0.7601], ["O", 0.9604, 0.1666, 0.7032], ["O", 0.1811, 0.8366, 0.7924], ["Ta", 0.8647, 0.0515, 0.9358], ["Ta", 0.3637, 0.0023, 0.8047], ["O", 0.5751, 0.4926, 0.8907], ["N", 0.6603, 0.3234, 0.9615], ["O", 0.121, 0.2498, 0.7591], ["O", 0.4311, 0.0219, 0.704], ["N", 0.6086, 0.7314, 0.7616], ["N", 0.5331, 0.0195, 0.6454], ["Ta", 0.9404, 0.2286, 0.7405], ["Ta", 0.3369, 0.8127, 0.7199], ["O", 0.812, 0.6488, 0.6452], ["O", 0.2585, 0.4557, 0.696], ["O", 0.3219, 0.4988, 0.9084], ["O", 0.8301, 0.6701, 0.9637], ["O", 0.179, 0.6022, 0.8689], ["La", 0.7643, 0.7053, 0.8067], ["O", 0.8215, 0.8827, 0.9102]]}, "structure_after_r2scan": {"lattice_angstrom": [[9.228, 5.328, 0.0], [-9.228, 5.328, 0.0], [0.0, 0.0, 45.085]], "sites_fractional": [["Si", 0.997, 0.4999, 0.6085], ["Si", 0.168, 0.8335, 0.6093], ["Si", 0.9912, 0.9972, 0.61], ["Si", 0.1714, 0.3426, 0.6092], ["Si", 0.3322, 0.6669, 0.5995], ["Si", 0.3297, 0.1608, 0.6099], ["Si", 0.5008, 0.4955, 0.608], ["Si", 0.6603, 0.8238, 0.6074], ["Si", 0.5032, 0.0016, 0.6085], ["Si", 0.6643, 0.3305, 0.6089], ["Si", 0.8284, 0.6606, 0.6089], ["Si", 0.8343, 0.1681, 0.608], ["C", 0.1645, 0.6656, 0.5938], ["C", 0.3331, 0.9977, 0.5942], ["C", 0.1636, 0.1675, 0.5967], ["C", 0.3374, 0.5015, 0.5931], ["C", 0.4992, 0.8332, 0.5933], ["C", 0.4965, 0.3286, 0.5943], ["C", 0.6656, 0.6621, 0.5936], ["C", 0.8272, 0.9967, 0.5944], ["C", 0.6685, 0.168, 0.5938], ["C", 0.8307, 0.4978, 0.5943], ["C", 0.9974, 0.8312, 0.5958], ["C", 0.0019, 0.3351, 0.5944], ["Si", 0.1657, 0.6667, 0.5513], ["Si", 0.3333, 0.0001, 0.5526], ["Si", 0.1656, 0.1665, 0.5534], ["Si", 0.3343, 0.4995, 0.551], ["Si", 0.5003, 0.8343, 0.5511], ["Si", 0.4996, 0.3321, 0.5526], ["Si", 0.6672, 0.6656, 0.552], ["Si", 0.8324, 0.9993, 0.5525], ["Si", 0.6669, 0.1676, 0.5523], ["Si", 0.8322, 0.499, 0.5524], ["Si", 0.9993, 0.8332, 0.5531], ["Si", 0.9999, 0.3331, 0.5525], ["C", 0.1667, 0.5, 0.5381], ["C", 0.3333, 0.8333, 0.5381], ["C", 0.1667, 1.0, 0.5381], ["C", 0.3333, 0.3333, 0.5381], ["C", 0.5, 0.6667, 0.5381], ["C", 0.5, 0.1667, 0.5381], ["C", 0.6667, 0.5, 0.5381], ["C", 0.8333, 0.8333, 0.5381], ["C", 0.6667, 1.0, 0.5381], ["C", 0.8333, 0.3333, 0.5381], ["C", 0.0, 0.6667, 0.5381], ["C", 0.0, 0.1667, 0.5381], ["Si", 0.1667, 0.5, 0.4961], ["Si", 0.3333, 0.8333, 0.4961], ["Si", 0.1667, 1.0, 0.4961], ["Si", 0.3333, 0.3333, 0.4961], ["Si", 0.5, 0.6667, 0.4961], ["Si", 0.5, 0.1667, 0.4961], ["Si", 0.6667, 0.5, 0.4961], ["Si", 0.8333, 0.8333, 0.4961], ["Si", 0.6667, 1.0, 0.4961], ["Si", 0.8333, 0.3333, 0.4961], ["Si", 0.0, 0.6667, 0.4961], ["Si", 0.0, 0.1667, 0.4961], ["C", 0.1667, 0.6667, 0.4822], ["C", 0.3333, 0.0, 0.4822], ["C", 0.1667, 0.1667, 0.4822], ["C", 0.3333, 0.5, 0.4822], ["C", 0.5, 0.8333, 0.4822], ["C", 0.5, 0.3333, 0.4822], ["C", 0.6667, 0.6667, 0.4822], ["C", 0.8333, 0.0, 0.4822], ["C", 0.6667, 0.1667, 0.4822], ["C", 0.8333, 0.5, 0.4822], ["C", 0.0, 0.8333, 0.4822], ["C", 0.0, 0.3333, 0.4822], ["Si", 0.1667, 0.6667, 0.4403], ["Si", 0.3333, 0.0, 0.4403], ["Si", 0.1667, 0.1667, 0.4403], ["Si", 0.3333, 0.5, 0.4403], ["Si", 0.5, 0.8333, 0.4403], ["Si", 0.5, 0.3333, 0.4403], ["Si", 0.6667, 0.6667, 0.4403], ["Si", 0.8333, 0.0, 0.4403], ["Si", 0.6667, 0.1667, 0.4403], ["Si", 0.8333, 0.5, 0.4403], ["Si", 0.0, 0.8333, 0.4403], ["Si", 0.0, 0.3333, 0.4403], ["C", 1.0, 0.5, 0.4265], ["C", 0.1667, 0.8333, 0.4265], ["C", 0.0, 0.0, 0.4265], ["C", 0.1667, 0.3333, 0.4265], ["C", 0.3333, 0.6667, 0.4265], ["C", 0.3333, 0.1667, 0.4265], ["C", 0.5, 0.5, 0.4265], ["C", 0.6667, 0.8333, 0.4265], ["C", 0.5, 1.0, 0.4265], ["C", 0.6667, 0.3333, 0.4265], ["C", 0.8333, 0.6667, 0.4265], ["C", 0.8333, 0.1667, 0.4265], ["Si", 1.0, 0.5, 0.3844], ["Si", 0.1667, 0.8333, 0.3844], ["Si", 0.0, 0.0, 0.3844], ["Si", 0.1667, 0.3333, 0.3844], ["Si", 0.3333, 0.6667, 0.3844], ["Si", 0.3333, 0.1667, 0.3844], ["Si", 0.5, 0.5, 0.3844], ["Si", 0.6667, 0.8333, 0.3844], ["Si", 0.5, 1.0, 0.3844], ["Si", 0.6667, 0.3333, 0.3844], ["Si", 0.8333, 0.6667, 0.3844], ["Si", 0.8333, 0.1667, 0.3844], ["C", 0.1667, 0.6667, 0.3705], ["C", 0.3333, 0.0, 0.3705], ["C", 0.1667, 0.1667, 0.3705], ["C", 0.3333, 0.5, 0.3705], ["C", 0.5, 0.8333, 0.3705], ["C", 0.5, 0.3333, 0.3705], ["C", 0.6667, 0.6667, 0.3705], ["C", 0.8333, 0.0, 0.3705], ["C", 0.6667, 0.1667, 0.3705], ["C", 0.8333, 0.5, 0.3705], ["C", 0.0, 0.8333, 0.3705], ["C", 0.0, 0.3333, 0.3705], ["H", 0.1667, 0.6667, 0.3467], ["H", 0.3333, 0.0, 0.3467], ["H", 0.1667, 0.1667, 0.3467], ["H", 0.3333, 0.5, 0.3467], ["H", 0.5, 0.8333, 0.3467], ["H", 0.5, 0.3333, 0.3467], ["H", 0.6667, 0.6667, 0.3467], ["H", 0.8333, 0.0, 0.3467], ["H", 0.6667, 0.1667, 0.3467], ["H", 0.8333, 0.5, 0.3467], ["H", 0.0, 0.8333, 0.3467], ["H", 0.0, 0.3333, 0.3467], ["Si", 0.9978, 0.4976, 0.9997], ["Si", 0.1702, 0.8307, 0.9935], ["Si", 0.002, 0.0034, 0.9973], ["Si", 0.1656, 0.3404, 0.9998], ["Si", 0.3355, 0.6663, 0.9978], ["Si", 0.3341, 0.1704, 0.9988], ["Si", 0.4981, 0.4986, 0.9985], ["Si", 0.6735, 0.838, 0.0007], ["Si", 0.5002, 0.9983, 0.0099], ["Si", 0.6583, 0.3264, 0.9993], ["Si", 0.8326, 0.6695, 0.0003], ["Si", 0.835, 0.1659, 0.0016], ["C", 0.1682, 0.6668, 0.0119], ["C", 0.3321, 0.9996, 0.0124], ["C", 0.1676, 0.1701, 0.0125], ["C", 0.3351, 0.5027, 0.0137], ["C", 0.5011, 0.8315, 0.014], ["C", 0.4984, 0.3331, 0.0139], ["C", 0.6658, 0.667, 0.0136], ["C", 0.8373, 0.0016, 0.0149], ["C", 0.6671, 0.1664, 0.015], ["C", 0.8292, 0.4985, 0.0132], ["C", 0.0042, 0.8353, 0.0114], ["C", 0.9982, 0.3339, 0.0148], ["Si", 0.1664, 0.6663, 0.0545], ["Si", 0.3317, 0.9995, 0.056], ["Si", 0.1667, 0.1677, 0.0549], ["Si", 0.3333, 0.5003, 0.0553], ["Si", 0.4998, 0.8316, 0.0567], ["Si", 0.4995, 0.334, 0.0554], ["Si", 0.6667, 0.6664, 0.0555], ["Si", 0.8353, 0.0001, 0.0559], ["Si", 0.6674, 0.1676, 0.0572], ["Si", 0.832, 0.4998, 0.0553], ["Si", 0.001, 0.8335, 0.0543], ["Si", 0.0004, 0.3336, 0.056], ["C", 0.1667, 0.5, 0.0697], ["C", 0.3333, 0.8333, 0.0697], ["C", 0.1667, 1.0, 0.0697], ["C", 0.3333, 0.3333, 0.0697], ["C", 0.5, 0.6667, 0.0697], ["C", 0.5, 0.1667, 0.0697], ["C", 0.6667, 0.5, 0.0697], ["C", 0.8333, 0.8333, 0.0697], ["C", 0.6667, 1.0, 0.0697], ["C", 0.8333, 0.3333, 0.0697], ["C", 0.0, 0.6667, 0.0697], ["C", 0.0, 0.1667, 0.0697], ["Si", 0.1667, 0.5, 0.1117], ["Si", 0.3333, 0.8333, 0.1117], ["Si", 0.1667, 1.0, 0.1117], ["Si", 0.3333, 0.3333, 0.1117], ["Si", 0.5, 0.6667, 0.1117], ["Si", 0.5, 0.1667, 0.1117], ["Si", 0.6667, 0.5, 0.1117], ["Si", 0.8333, 0.8333, 0.1117], ["Si", 0.6667, 1.0, 0.1117], ["Si", 0.8333, 0.3333, 0.1117], ["Si", 0.0, 0.6667, 0.1117], ["Si", 0.0, 0.1667, 0.1117], ["C", 0.1667, 0.6667, 0.1257], ["C", 0.3333, 0.0, 0.1257], ["C", 0.1667, 0.1667, 0.1257], ["C", 0.3333, 0.5, 0.1257], ["C", 0.5, 0.8333, 0.1257], ["C", 0.5, 0.3333, 0.1257], ["C", 0.6667, 0.6667, 0.1257], ["C", 0.8333, 0.0, 0.1257], ["C", 0.6667, 0.1667, 0.1257], ["C", 0.8333, 0.5, 0.1257], ["C", 0.0, 0.8333, 0.1257], ["C", 0.0, 0.3333, 0.1257], ["Si", 0.1667, 0.6667, 0.1676], ["Si", 0.3333, 0.0, 0.1676], ["Si", 0.1667, 0.1667, 0.1676], ["Si", 0.3333, 0.5, 0.1676], ["Si", 0.5, 0.8333, 0.1676], ["Si", 0.5, 0.3333, 0.1676], ["Si", 0.6667, 0.6667, 0.1676], ["Si", 0.8333, 0.0, 0.1676], ["Si", 0.6667, 0.1667, 0.1676], ["Si", 0.8333, 0.5, 0.1676], ["Si", 0.0, 0.8333, 0.1676], ["Si", 0.0, 0.3333, 0.1676], ["C", 1.0, 0.5, 0.1814], ["C", 0.1667, 0.8333, 0.1814], ["C", 0.0, 0.0, 0.1814], ["C", 0.1667, 0.3333, 0.1814], ["C", 0.3333, 0.6667, 0.1814], ["C", 0.3333, 0.1667, 0.1814], ["C", 0.5, 0.5, 0.1814], ["C", 0.6667, 0.8333, 0.1814], ["C", 0.5, 1.0, 0.1814], ["C", 0.6667, 0.3333, 0.1814], ["C", 0.8333, 0.6667, 0.1814], ["C", 0.8333, 0.1667, 0.1814], ["Si", 1.0, 0.5, 0.2234], ["Si", 0.1667, 0.8333, 0.2234], ["Si", 0.0, 0.0, 0.2234], ["Si", 0.1667, 0.3333, 0.2234], ["Si", 0.3333, 0.6667, 0.2234], ["Si", 0.3333, 0.1667, 0.2234], ["Si", 0.5, 0.5, 0.2234], ["Si", 0.6667, 0.8333, 0.2234], ["Si", 0.5, 1.0, 0.2234], ["Si", 0.6667, 0.3333, 0.2234], ["Si", 0.8333, 0.6667, 0.2234], ["Si", 0.8333, 0.1667, 0.2234], ["C", 0.1667, 0.6667, 0.2374], ["C", 0.3333, 0.0, 0.2374], ["C", 0.1667, 0.1667, 0.2374], ["C", 0.3333, 0.5, 0.2374], ["C", 0.5, 0.8333, 0.2374], ["C", 0.5, 0.3333, 0.2374], ["C", 0.6667, 0.6667, 0.2374], ["C", 0.8333, 0.0, 0.2374], ["C", 0.6667, 0.1667, 0.2374], ["C", 0.8333, 0.5, 0.2374], ["C", 0.0, 0.8333, 0.2374], ["C", 0.0, 0.3333, 0.2374], ["H", 0.1667, 0.6667, 0.2611], ["H", 0.3333, 0.0, 0.2611], ["H", 0.1667, 0.1667, 0.2611], ["H", 0.3333, 0.5, 0.2611], ["H", 0.5, 0.8333, 0.2611], ["H", 0.5, 0.3333, 0.2611], ["H", 0.6667, 0.6667, 0.2611], ["H", 0.8333, 0.0, 0.2611], ["H", 0.6667, 0.1667, 0.2611], ["H", 0.8333, 0.5, 0.2611], ["H", 0.0, 0.8333, 0.2611], ["H", 0.0, 0.3333, 0.2611], ["Ta", 0.5759, 0.8702, 0.7822], ["Ta", 0.6524, 0.4813, 0.672], ["O", 0.8666, 0.7124, 0.8583], ["N", 0.727, 0.0345, 0.758], ["O", 0.6331, 0.797, 0.6429], ["Ta", 0.1937, 0.6982, 0.828], ["N", 0.6018, 0.517, 0.828], ["N", 0.8379, 0.3132, 0.7259], ["O", 0.4537, 0.4037, 0.7687], ["O", 0.9987, 0.5509, 0.8119], ["La", 0.2263, 0.2579, 0.9301], ["Ta", 0.03, 0.2068, 0.8045], ["O", 0.5085, 0.0135, 0.7948], ["N", 0.534, 0.5582, 0.7032], ["O", 0.9746, 0.1745, 0.9106], ["Ta", 0.3897, 0.5404, 0.6756], ["O", 0.5176, 0.1035, 0.8856], ["La", 0.3085, 0.52, 0.7705], ["O", 0.9623, 0.9819, 0.6457], ["O", 0.8422, 0.6913, 0.7624], ["N", 0.2813, 0.8983, 0.846], ["O", 0.5437, 0.2947, 0.7004], ["O", 0.5271, 0.7621, 0.8779], ["La", 0.0058, 0.3624, 0.6773], ["N", 0.3463, 0.6923, 0.8078], ["Ta", 0.8118, 0.4828, 0.9469], ["O", 0.7582, 0.3755, 0.8515], ["N", 0.3322, 0.1033, 0.7657], ["O", 0.2029, 0.3978, 0.6442], ["O", 0.9976, 0.0145, 0.8051], ["O", 0.4946, 0.4944, 0.9627], ["Ta", 0.6962, 0.6734, 0.7324], ["N", 0.9975, 0.0145, 0.9591], ["Ta", 0.3521, 0.0732, 0.8659], ["N", 0.6932, 0.3364, 0.7883], ["La", 0.5762, 0.1501, 0.7448], ["O", 0.8042, 0.8452, 0.7138], ["O", 0.7906, 0.5773, 0.7068], ["O", 0.2308, 0.0639, 0.8973], ["O", 0.3557, 0.6798, 0.9616], ["O", 0.1189, 0.7752, 0.7209], ["La", 0.0194, 0.8472, 0.6769], ["O", 0.8232, 0.1587, 0.9661], ["O", 0.1409, 0.037, 0.7114], ["Ta", 0.8439, 0.3535, 0.8164], ["N", 0.8786, 0.201, 0.8298], ["La", 0.3886, 0.5469, 0.8568], ["O", 0.6835, 0.8506, 0.9651], ["Ta", 0.743, 0.528, 0.8722], ["O", 0.6693, 0.8795, 0.8182], ["O", 0.4219, 0.8403, 0.749], ["N", 0.3967, 0.187, 0.829], ["N", 0.8618, 0.5387, 0.9066], ["La", 0.6804, 0.9955, 0.8708], ["La", 0.4771, 0.0657, 0.9388], ["La", 0.5588, 0.6782, 0.9276], ["O", 0.1609, 0.3631, 0.9644], ["O", 0.2112, 0.3516, 0.8167], ["O", 0.1879, 0.5853, 0.7348], ["N", 0.1887, 0.8397, 0.9556], ["Ta", 0.4809, 0.1355, 0.667], ["La", 0.1671, 0.5727, 0.9265], ["O", 0.1659, 0.824, 0.6448], ["N", 0.5005, 0.4912, 0.6466], ["O", 0.8478, 0.176, 0.6444], ["O", 0.3632, 0.705, 0.6841], ["La", 0.7246, 0.9733, 0.675], ["O", 0.9988, 0.5105, 0.644], ["La", 0.0171, 0.846, 0.9239], ["La", 0.3178, 0.255, 0.7213], ["N", 0.6518, 0.3289, 0.6478], ["O", 0.3398, 0.1661, 0.9628], ["Ta", 0.5286, 0.3571, 0.8026], ["N", 0.9808, 0.493, 0.9618], ["O", 0.9725, 0.3354, 0.7795], ["O", 0.648, 0.0023, 0.9214], ["N", 0.3343, 0.1451, 0.6478], ["La", 0.949, 0.5406, 0.7496], ["La", 0.0644, 0.9444, 0.756], ["O", 0.935, 0.1394, 0.7039], ["O", 0.1543, 0.8289, 0.794], ["Ta", 0.8462, 0.0356, 0.9368], ["Ta", 0.3339, 0.0105, 0.801], ["O", 0.5771, 0.5047, 0.8906], ["N", 0.6495, 0.3055, 0.9611], ["O", 0.0883, 0.2044, 0.7597], ["O", 0.4139, 0.9915, 0.7029], ["N", 0.5904, 0.7137, 0.7641], ["N", 0.5302, 0.0131, 0.6457], ["Ta", 0.9019, 0.1892, 0.7419], ["Ta", 0.2998, 0.7825, 0.7166], ["O", 0.8052, 0.6381, 0.6461], ["O", 0.2411, 0.4041, 0.6998], ["O", 0.3058, 0.4839, 0.9063], ["O", 0.8259, 0.6603, 0.9629], ["O", 0.1869, 0.6047, 0.863], ["La", 0.7948, 0.7529, 0.8123], ["O", 0.8074, 0.8709, 0.9109]]}, "definitions": "The barrier for holes is the channel's valence edge less the insulator's, and that for electrons is the insulator's conduction edge less the channel's. By our own rule, the glass's valence edge passes over one filled level for every 20 anions, which in oxides usually puts it 0.2 to 0.7 eV under the highest, and with nitrogen can put it further. Its conduction edge passes over up to as many empty levels that are spread over fewer than ten atoms.", "run_times": ["r²SCAN and HSE06 on the channel's crystal (8 atoms): 8 s on 16 vCPUs (Intel Xeon).", "melt, quench and vibrations of the glass with PET-MAD, 6 runs (93 atoms): 2,244 to 2,349 s each on 4 vCPUs (AMD EPYC).", "r²SCAN relaxation of the glass in the DFT code, 6 runs (93 atoms): 164 to 508 s each on 16 vCPUs (AMD EPYC, Intel Xeon).", "levels of the glass in the DFT code, once with HSE06 and twice with dielectric-dependent PBE0, 6 runs (93 atoms): 208 to 1,402 s each on 16 vCPUs (AMD EPYC, Intel Xeon).", "melt and quench of the insulator on the channel with PET-MAD, 10 runs (266 atoms): 954 to 1,816 s each on 16 vCPUs (AMD EPYC).", "r²SCAN relaxation of the stack in the DFT code, 10 runs (362 atoms): 222 to 765 s each on 16 vCPUs (Intel Xeon)."]}